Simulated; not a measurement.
{"formula": "Hf5In3P", "space_group": "P6_3/mcm", "property": "relaxed structure and formation energy", "method": {"name": "r²SCAN", "program": "dft", "known_error": "On alloys and other crystals with few anions or none in our tests, it missed measured formation enthalpies by 0.05 eV per atom and volumes by 1.5% on average. Its competing phases and elements may have used any of our builds. Put on one zero, their energies agreed within 0.13 meV per atom in nine of ten, but about one magnetic run in fifty ended in another state."}, "notes": ["A learned potential took the relaxation's first steps, and DFT finished it. No distortion of lower symmetry was looked for, except any that an order of spins or orbitals brings, so the crystal may be unstable against one.", "The values with spin–orbit coupling rest on a further run, with no atom moved. All the others leave it out.", "The hull is built from a list of measured and predicted phases of these elements, in the same method. Most of those were relaxed by a learned potential and then loosely by DFT, which in a few left the potential's cell as it was.", "In our tests the cohesive energies of 22 transition metals missed by 0.4 eV per atom on average, and a compound carries its elements' errors in proportion.", "The states at the Fermi level are averaged over about 0.1 eV.", "A label such as Hf1 counts that element's sites, in the structure's order.", "Our list of phases has no other structure of this formula, so none was compared."], "structure": {"cell": {"a": 8.501, "c": 5.953}, "sites": [["Hf", "4d", "1/3", "2/3", 0], ["Hf", "6g", 0.2463, 0, 0.25], ["In", "6g", 0.6027, 0, 0.25], ["P", "2b", 0, 0, 0]], "relaxed_in": "r²SCAN", "before_relaxation": {"source": "a guess, made by putting other elements into another crystal's structure, and relaxing or resizing it with learned potentials", "space_group": "P6_3/mcm", "cell": {"a": 8.495, "c": 5.929}, "sites": [["Hf", "4d", "1/3", "2/3", 0], ["Hf", "6g", 0.2467, 0, 0.25], ["In", "6g", 0.6025, 0, 0.25], ["P", "2b", 0, 0, 0]]}}, "values": {"formation_energy_eV_per_atom": -0.548, "energy_above_hull_meV_per_atom": 0, "cohesive_energy_eV_per_atom": 5.26, "band_gap_eV": 0.0, "states_at_fermi_level_per_eV_per_atom": 0.51, "unenhanced_sommerfeld_coefficient_mJ_per_K2_per_mol_of_atoms": 1.2, "density_g_per_cm3": 11.3, "volume_Å3_per_atom": 20.7, "magnetic_order": "none", "formation_energy_with_spin_orbit_eV_per_atom": -0.551, "band_gap_with_spin_orbit_eV": 0.0, "states_at_fermi_level_with_spin_orbit_per_eV_per_atom": 0.52, "dimensions_of_bonding": 3, "is_polar": false, "nearest_neighbours_Å": {"Hf–P": 2.57, "Hf–In": 2.95, "Hf–Hf": 2.98}, "neighbours": {"Hf1": "8 Hf (2 at 2.98 and 6 at 3.59 Å) and 6 In at 3.00 Å", "Hf2": "2 P at 2.57 Å (71° apart), 5 In (2 at 2.95, 1 at 3.03 and 2 at 3.24 Å) and 10 Hf (4 at 3.59, 2 at 3.63 and 4 at 3.64 Å)", "In": "9 Hf at 2.95 to 3.24 Å and 2 In at 3.45 Å", "P": "6 Hf at 2.57 Å [PHf₆ octahedron]"}, "lowest_mixture_of_other_formulas": [{"formula": "HfIn", "space_group": "P4/mmm", "share_of_atoms": 0.667, "formation_energy_eV_per_atom": -0.257, "structure_is_by_analogy": true}, {"formula": "Hf2P", "space_group": "Pnnm", "share_of_atoms": 0.333, "formation_energy_eV_per_atom": -1.096, "structure_is_from": "the Materials Project"}], "energy_above_that_mixture_meV_per_atom": -11}, "notes_on_the_results": {"notes": ["The formation energy is relative to hcp Hf, tetragonal In and black P (measured enthalpies usually start from red P or else from white P, which lies higher).", "The relaxed crystal is itself among the listed phases, one built by analogy with a form of Zr₅Sn₃P.", "No lower state came from starting with parallel or opposed spins. The first, coarse run had moments, which died in the relaxation."]}, "run_times": {"relaxation_and_ground_state": ["The learned potential PET-MAD, first guess at the structure, which DFT may not use (18 atoms): 12 s on 4 vCPUs (AMD EPYC).", "r²SCAN single point, 7 runs (18 atoms): from 20 s to 57 s (both of those: 96 k-points, spin-polarised, light settings) on 4 vCPUs, summing to 3.5 min.", "r²SCAN single point, 4 runs: from 8 s (18 atoms, 96 k-points, spin-polarised, light settings) to 43 s (36 atoms, 48 k-points, spin-polarised, light settings) on 16 vCPUs (AMD EPYC), summing to 92 s.", "r²SCAN relaxation, 2 runs (18 atoms, 175 k-points, spin-polarised, 4 steps): 17 to 22 s each on 16 vCPUs (AMD EPYC).", "r²SCAN single point with band energies (18 atoms, 175 k-points, bands at 78 k-points): 23 s on 16 vCPUs (Intel Xeon).", "r²SCAN single point with density of states (18 atoms, 80 k-points, 640-point k-mesh for the density of states): 10 s on 16 vCPUs (AMD EPYC).", "r²SCAN+SOC single point with density of states (18 atoms, 80 k-points, 640-point k-mesh for the density of states): 69 s on 16 vCPUs (Intel Xeon).", "Together these used 77 vCPU-minutes."]}}